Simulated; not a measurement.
{"formula": "Hg2NpO4", "space_group": "P-1", "property": "Bader charges", "method": {"name": "r²SCAN+rVV10, with Bader's analysis of the density", "program": "our DFT code", "known_error": "In our tests on over 100 crystals, our DFT code's and VASP's mean charges of an element differed by 0.01 e in the median, and by about 0.3 e at most, in perchlorates, where our DFT code's match a calculation with all the electrons."}, "notes": ["A Bader charge is not an oxidation state: in a salt it's usually smaller, and in an alloy it also counts how the atoms share the space.", "Our own script averages the atoms' charges, and gives any maximum of the density on a bond between two like atoms of a non-metal or metalloid to those atoms.", "The values leave out spin–orbit coupling.", "The remaining notes are on the crystal's structure and ground state.", "A partly filled 5f shell has several states in r²SCAN, and a calculation can end in one that is up to 0.1 eV per atom above the lowest, with another gap and another ranking of the magnetic orders.", "The ground state's moments on neptunium are the spins alone, without the orbital moments that spin–orbit coupling brings. The real moments on neptunium, and their order, may be quite different, or they may vanish.", "r²SCAN puts the filled 5f levels of neptunium too high and the empty ones too low, so the real gap may be much wider than r²SCAN's, as it was by 1.5 to 2 eV in our tests of three dioxides.", "With spin–orbit coupling a gap in r²SCAN+rVV10 is usually too narrow, so it needn't be nearer the real one than the gap without.", "r²SCAN+rVV10 can choose the wrong magnetic order, or give one to a crystal that really has none."], "values": {"mean_charges_e": {"Hg": 0.63, "Np": 2.78, "O": -1.01}, "mean_basin_volumes_Å3": {"Hg": 22.3, "Np": 14.8, "O": 14.0}}, "structure": {"cell": {"a": 3.419, "b": 5.402, "c": 6.819, "alpha": 97.54, "beta": 104.53, "gamma": 104.48}, "sites": [["Hg", "2i", 0.3069, 0.3414, 0.5924], ["Np", "1a", 0, 0, 0], ["O", "2i", 0.107, 0.9065, 0.2782], ["O", "2i", 0.413, 0.7605, 0.9157]], "relaxed_in": "r²SCAN+rVV10", "starting_structure": "a calculated one from the Alexandria database"}, "ground_state": {"method": "r²SCAN+rVV10", "program": "our DFT code", "energy_above_hull_meV_per_atom": 14, "magnetic_order": "antiferromagnetic"}, "run_times": {"this_property": ["Our DFT code, r²SCAN+rVV10 single point with Bader charges (14 atoms, 189 k-points, spin-polarised): 62 s on 16 vCPUs (Intel Xeon)."]}}